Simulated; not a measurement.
{"formula": "Ba", "space_group": "Im-3m", "property": "surface energy and work function", "of": {"face": "(1 0 0)", "termination": "Ba, with Ba at 2.53 Å beneath it as cut"}, "method": {"name": "r²SCAN on a slab", "program": "dft", "known_error": "In our r²SCAN tests, work functions were 0.2 eV too low on average and up to 0.7 (37 faces of 16 crystals), and five elements' mean surface energies within 21% of measurement; compounds' are untested."}, "notes": ["The surface stress is rough: in our test on one face of a metal, it went from 0.8 to 1.9 N/m with the mesh and the thickness.", "The cut breaks 23.4 Ba–Ba (4.39 to 5.07 Å) bonds per nm², for the two new faces together.", "The slab is bare and stoichiometric. A learned potential (PET-OMat) chose its cut and starting positions, from which r²SCAN relaxed it. A reconstruction may have been missed, and no other thickness was tried."], "caution": "Some of these results are doubtful; see the notes after them.", "structure": {"cell": {"a": 5.067}, "sites": [["Ba", "2a", 0, 0, 0]], "relaxed_in": "r²SCAN", "starting_structure": "a measured one from the Crystallography Open Database", "slab": {"atoms": 6, "thickness_A": 15.2, "surface_cell": {"a": 5.07, "b": 5.07, "gamma": 90.0}}}, "values": {"surface_energy_J_per_m2": 0.34, "work_function_eV": 2.3, "tensile_surface_stress_averaged_over_directions_N_per_m": 0.4, "outer_atoms_move_out_from_slab_middle_A": {"Ba": 0.01}}, "measured": ["The measured work function is 2.52 eV, at room temperature, by Fowler's photoelectric method, on a distilled film (Jamison and Cashman, Physical Review, 1936).", "A measured value depends on the face, and on how clean and flat the surface was.", "Measured on Ba (Im-3m): work function 2.49 eV (polycrystal, averaged literature data).", "Measured on Ba (bcc (A2), Im-3m): work function 2.56 eV (photoelectric).", "Measured on Ba (Im-3m): work function 2.5 eV (value at 0 K)."], "ground_state": {"method": "r²SCAN", "program": "dft", "energy_above_hull_meV_per_atom": 0, "magnetic_order": "none"}, "notes_on_the_results": {"notes": ["The atoms of so soft a crystal can stay where the learned potential left them, with forces under the limit, so the outer atoms' moves are unsure.", "Another cut of this face gives 0.44 J/m²."]}, "run_times": {"this_property": ["The learned potential PET-OMat, first guess at the structure, which DFT may not use (1 atom): 9 s on 4 vCPUs (AMD EPYC).", "The learned potential PET-OMat, screening and relaxations of candidate slabs, 3 runs (at most 112 atoms): from 16 s (1 face) to 26 s (7 faces) on 16 vCPUs (AMD EPYC), summing to 59 s.", "r²SCAN relaxation in a fixed cell, 2 runs (cell with vacuum): 12 s (4 atoms, 81 k-points, 3 steps) and 21 s (6 atoms, 64 k-points, 4 steps) on 4 vCPUs (AMD EPYC).", "r²SCAN relaxation in a fixed cell, 3 runs (cell with vacuum): from 15 s (8 atoms, 54 k-points, 5 steps) to 23 s (16 atoms, 27 k-points, 4 steps) on 16 vCPUs (AMD EPYC), summing to 59 s.", "r²SCAN single point, 7 runs: from 11 s (1 atom, 3,211 k-points) to 42 s (2 atoms, 1,716 k-points) on 4 vCPUs (AMD EPYC), summing to 2.5 min.", "r²SCAN single point, 3 runs (cell with vacuum): from 13 s (8 atoms, 104 k-points) to 26 s (16 atoms, 52 k-points) on 16 vCPUs (AMD EPYC), summing to 54 s.", "Together these used 58 vCPU-minutes.", "These runs were for 5 cuts of its faces together."]}}